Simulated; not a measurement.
{"material": "amorphous Si₀.₈Al₀.₂O₁.₃₈N₀.₃₅ on 4H-SiC", "family": "amorphous insulators on GaN and silicon carbide", "design": {"channel": "4H-SiC", "host": "Si", "guest": "Al", "share": 0.2, "nitrogen": 0.2}, "what": "one periodic stack of amorphous Si₀.₈Al₀.₂O₁.₃₈N₀.₃₅ and 4H-SiC(0001), with two interfaces", "formula": "Al8C120H24N16O64Si152", "method": "Quenched from the melt with the learned potential PET-MAD, and partly relaxed in r²SCAN with the channel's inner planes held. The barriers use this stack's line-up, HSE06 edges for the channel, and dielectric-dependent PBE0 edges for the vibrating glass. The channel is two mirrored halves, whose backs are capped with hydrogen and face each other across a gap.", "check_against_measurements": {"summary": "Barriers for holes were compared with 18 photoemission values from three groups, mostly of simple oxides on GaN. A change of insulator within one group's values was 0.63 eV off, against 1.03 eV for predicting no change, but among the metal oxides alone it was hardly better than predicting no change. Barriers for electrons failed the same check (1.6 eV off, no better than no change), and oxynitrides, the interface's own dipole and the other properties are unchecked.", "properties": {"barrier for holes": {"bar": "missed, with an error in a change of 0.63 eV, where 0.5 was allowed and predicting no change gives 1.03", "least_change_taken_as_resolved": "0.65 eV"}}, "failed": {"barrier for electrons": "an error in a change of 1.63 eV, against a bar of 0.50 and 1.60 for predicting no change"}}, "known_limit": "Against 12 measured cases on GaN and SiC, ten of this method's conduction edges were within about 0.8 eV, as often high as low. MgO's was about 3 eV too low, and that of an oxide of Al and Ti 1.5 eV too high. So a change in the barrier for electrons between insulators was no better than predicting none.", "caveats": ["By our own rule, a cell is partly crystallised if its cations' strongest Bragg peak is over half a perfect crystal's. Glassy ones have 0.15 to 0.4 of it, and some lie between.", "The hybrid's gaps of these glasses can miss those of real films by about 2 eV either way. Silica's is 9.9 eV against a measured 8.9 (Afanas'ev and Stesmans, 2000), and MgO's barriers on GaN are 2.3 eV for holes and 0.1 for electrons, against a measured 1.2 and 2.8 (Supardan and colleagues, 2019)."], "against_photoemission": "This very pair wasn't compared. In the check's SiO₂ on 4H-SiC, the insulator's conduction edge over the channel's valence edge is 0.13 eV above one group's measured value, and the barrier for holes is 0.88 eV above one group's measured value. Nitrogen moves the valence edge, and this design may miss by another amount.", "quench_ps": 13.8, "partly_crystallised": false, "strongest_bragg_peak_of_the_cations": 0.277, "barriers_ev": {"electrons": 1.281, "holes": 3.063}, "r2scan_gap_at_one_k_point_ev": 1.357, "largest_force_left_ev_angstrom": 0.053, "structure_from_learned_potential": {"lattice_angstrom": [[9.228, 5.328, 0.0], [-9.228, 5.328, 0.0], [0.0, 0.0, 46.23]], "sites_fractional": [["Si", 0.0008, 0.4976, 0.5904], ["Si", 0.1609, 0.8282, 0.5939], ["Si", 0.0102, 1.0, 0.5919], ["Si", 0.1689, 0.3364, 0.5918], ["Si", 0.33, 0.6673, 0.5945], ["Si", 0.3398, 0.1801, 0.5932], ["Si", 0.507, 0.5142, 0.5947], ["Si", 0.683, 0.8434, 0.5946], ["Si", 0.4997, 0.9929, 0.5943], ["Si", 0.6646, 0.3253, 0.5919], ["Si", 0.832, 0.6607, 0.5928], ["Si", 0.8426, 0.1682, 0.5902], ["C", 0.1677, 0.6681, 0.5785], ["C", 0.3337, 0.0016, 0.5822], ["C", 0.1701, 0.1687, 0.5783], ["C", 0.3368, 0.5048, 0.5794], ["C", 0.5046, 0.8311, 0.581], ["C", 0.5081, 0.3424, 0.5795], ["C", 0.6728, 0.6735, 0.5799], ["C", 0.8425, 0.0022, 0.5784], ["C", 0.6662, 0.1606, 0.5799], ["C", 0.8303, 0.4936, 0.5787], ["C", 0.9988, 0.8289, 0.5788], ["C", 0.0032, 0.3345, 0.5773], ["Si", 0.1673, 0.6672, 0.5382], ["Si", 0.333, 0.9999, 0.5395], ["Si", 0.1673, 0.167, 0.5381], ["Si", 0.3343, 0.5013, 0.5387], ["Si", 0.5005, 0.8322, 0.5392], ["Si", 0.5018, 0.3357, 0.5386], ["Si", 0.6672, 0.668, 0.5388], ["Si", 0.8348, 0.9996, 0.5379], ["Si", 0.6658, 0.1654, 0.5383], ["Si", 0.832, 0.4988, 0.538], ["Si", 0.9996, 0.8322, 0.5382], ["Si", 0.0009, 0.3336, 0.5374], ["C", 0.1667, 0.5, 0.5248], ["C", 0.3333, 0.8333, 0.5248], ["C", 0.1667, 1.0, 0.5248], ["C", 0.3333, 0.3333, 0.5248], ["C", 0.5, 0.6667, 0.5248], ["C", 0.5, 0.1667, 0.5248], ["C", 0.6667, 0.5, 0.5248], ["C", 0.8333, 0.8333, 0.5248], ["C", 0.6667, 1.0, 0.5248], ["C", 0.8333, 0.3333, 0.5248], ["C", 0.0, 0.6667, 0.5248], ["C", 0.0, 0.1667, 0.5248], ["Si", 0.1667, 0.5, 0.4839], ["Si", 0.3333, 0.8333, 0.4839], ["Si", 0.1667, 1.0, 0.4839], ["Si", 0.3333, 0.3333, 0.4839], ["Si", 0.5, 0.6667, 0.4839], ["Si", 0.5, 0.1667, 0.4839], ["Si", 0.6667, 0.5, 0.4839], ["Si", 0.8333, 0.8333, 0.4839], ["Si", 0.6667, 1.0, 0.4839], ["Si", 0.8333, 0.3333, 0.4839], ["Si", 0.0, 0.6667, 0.4839], ["Si", 0.0, 0.1667, 0.4839], ["C", 0.1667, 0.6667, 0.4702], ["C", 0.3333, 0.0, 0.4702], ["C", 0.1667, 0.1667, 0.4702], ["C", 0.3333, 0.5, 0.4702], ["C", 0.5, 0.8333, 0.4702], ["C", 0.5, 0.3333, 0.4702], ["C", 0.6667, 0.6667, 0.4702], ["C", 0.8333, 0.0, 0.4702], ["C", 0.6667, 0.1667, 0.4702], ["C", 0.8333, 0.5, 0.4702], ["C", 0.0, 0.8333, 0.4702], ["C", 0.0, 0.3333, 0.4702], ["Si", 0.1667, 0.6667, 0.4294], ["Si", 0.3333, 0.0, 0.4294], ["Si", 0.1667, 0.1667, 0.4294], ["Si", 0.3333, 0.5, 0.4294], ["Si", 0.5, 0.8333, 0.4294], ["Si", 0.5, 0.3333, 0.4294], ["Si", 0.6667, 0.6667, 0.4294], ["Si", 0.8333, 0.0, 0.4294], ["Si", 0.6667, 0.1667, 0.4294], ["Si", 0.8333, 0.5, 0.4294], ["Si", 0.0, 0.8333, 0.4294], ["Si", 0.0, 0.3333, 0.4294], ["C", 1.0, 0.5, 0.4159], ["C", 0.1667, 0.8333, 0.4159], ["C", 0.0, 0.0, 0.4159], ["C", 0.1667, 0.3333, 0.4159], ["C", 0.3333, 0.6667, 0.4159], ["C", 0.3333, 0.1667, 0.4159], ["C", 0.5, 0.5, 0.4159], ["C", 0.6667, 0.8333, 0.4159], ["C", 0.5, 1.0, 0.4159], ["C", 0.6667, 0.3333, 0.4159], ["C", 0.8333, 0.6667, 0.4159], ["C", 0.8333, 0.1667, 0.4159], ["Si", 1.0, 0.5, 0.3749], ["Si", 0.1667, 0.8333, 0.3749], ["Si", 0.0, 0.0, 0.3749], ["Si", 0.1667, 0.3333, 0.3749], ["Si", 0.3333, 0.6667, 0.3749], ["Si", 0.3333, 0.1667, 0.3749], ["Si", 0.5, 0.5, 0.3749], ["Si", 0.6667, 0.8333, 0.3749], ["Si", 0.5, 1.0, 0.3749], ["Si", 0.6667, 0.3333, 0.3749], ["Si", 0.8333, 0.6667, 0.3749], ["Si", 0.8333, 0.1667, 0.3749], ["C", 0.1667, 0.6667, 0.3613], ["C", 0.3333, 0.0, 0.3613], ["C", 0.1667, 0.1667, 0.3613], ["C", 0.3333, 0.5, 0.3613], ["C", 0.5, 0.8333, 0.3613], ["C", 0.5, 0.3333, 0.3613], ["C", 0.6667, 0.6667, 0.3613], ["C", 0.8333, 0.0, 0.3613], ["C", 0.6667, 0.1667, 0.3613], ["C", 0.8333, 0.5, 0.3613], ["C", 0.0, 0.8333, 0.3613], ["C", 0.0, 0.3333, 0.3613], ["H", 0.1667, 0.6667, 0.3381], ["H", 0.3333, 0.0, 0.3381], ["H", 0.1667, 0.1667, 0.3381], ["H", 0.3333, 0.5, 0.3381], ["H", 0.5, 0.8333, 0.3381], ["H", 0.5, 0.3333, 0.3381], ["H", 0.6667, 0.6667, 0.3381], ["H", 0.8333, 0.0, 0.3381], ["H", 0.6667, 0.1667, 0.3381], ["H", 0.8333, 0.5, 0.3381], ["H", 0.0, 0.8333, 0.3381], ["H", 0.0, 0.3333, 0.3381], ["Si", 0.9999, 0.5018, 0.0055], ["Si", 0.1622, 0.8424, 0.9972], ["Si", 0.9915, 1.0, 0.0028], ["Si", 0.173, 0.3416, 0.9986], ["Si", 0.3341, 0.667, 0.9963], ["Si", 0.3251, 0.166, 0.9984], ["Si", 0.497, 0.5027, 0.0009], ["Si", 0.663, 0.8353, 0.0014], ["Si", 0.5037, 0.009, 0.9979], ["Si", 0.662, 0.3313, 0.0003], ["Si", 0.8299, 0.6698, 0.0016], ["Si", 0.8291, 0.1713, 0.9973], ["C", 0.166, 0.674, 0.0106], ["C", 0.3314, 0.0022, 0.0118], ["C", 0.1617, 0.1683, 0.0131], ["C", 0.3325, 0.5034, 0.0148], ["C", 0.4968, 0.8375, 0.0121], ["C", 0.4945, 0.3322, 0.0126], ["C", 0.6643, 0.6678, 0.0149], ["C", 0.8293, 0.0042, 0.0141], ["C", 0.6655, 0.1696, 0.0147], ["C", 0.8312, 0.5016, 0.0129], ["C", 0.998, 0.8352, 0.0145], ["C", 0.0021, 0.3357, 0.0125], ["Si", 0.1676, 0.6689, 0.0538], ["Si", 0.3333, 0.0005, 0.0534], ["Si", 0.1665, 0.1677, 0.0543], ["Si", 0.3335, 0.501, 0.0545], ["Si", 0.4994, 0.8342, 0.0535], ["Si", 0.4979, 0.3317, 0.0539], ["Si", 0.6659, 0.6669, 0.055], ["Si", 0.8324, 0.0012, 0.0546], ["Si", 0.6661, 0.1663, 0.0544], ["Si", 0.8326, 0.4999, 0.055], ["Si", 0.0002, 0.834, 0.0549], ["Si", 0.0007, 0.3333, 0.0543], ["C", 0.1667, 0.5, 0.068], ["C", 0.3333, 0.8333, 0.068], ["C", 0.1667, 1.0, 0.068], ["C", 0.3333, 0.3333, 0.068], ["C", 0.5, 0.6667, 0.068], ["C", 0.5, 0.1667, 0.068], ["C", 0.6667, 0.5, 0.068], ["C", 0.8333, 0.8333, 0.068], ["C", 0.6667, 1.0, 0.068], ["C", 0.8333, 0.3333, 0.068], ["C", 0.0, 0.6667, 0.068], ["C", 0.0, 0.1667, 0.068], ["Si", 0.1667, 0.5, 0.1089], ["Si", 0.3333, 0.8333, 0.1089], ["Si", 0.1667, 1.0, 0.1089], ["Si", 0.3333, 0.3333, 0.1089], ["Si", 0.5, 0.6667, 0.1089], ["Si", 0.5, 0.1667, 0.1089], ["Si", 0.6667, 0.5, 0.1089], ["Si", 0.8333, 0.8333, 0.1089], ["Si", 0.6667, 1.0, 0.1089], ["Si", 0.8333, 0.3333, 0.1089], ["Si", 0.0, 0.6667, 0.1089], ["Si", 0.0, 0.1667, 0.1089], ["C", 0.1667, 0.6667, 0.1226], ["C", 0.3333, 0.0, 0.1226], ["C", 0.1667, 0.1667, 0.1226], ["C", 0.3333, 0.5, 0.1226], ["C", 0.5, 0.8333, 0.1226], ["C", 0.5, 0.3333, 0.1226], ["C", 0.6667, 0.6667, 0.1226], ["C", 0.8333, 0.0, 0.1226], ["C", 0.6667, 0.1667, 0.1226], ["C", 0.8333, 0.5, 0.1226], ["C", 0.0, 0.8333, 0.1226], ["C", 0.0, 0.3333, 0.1226], ["Si", 0.1667, 0.6667, 0.1634], ["Si", 0.3333, 0.0, 0.1634], ["Si", 0.1667, 0.1667, 0.1634], ["Si", 0.3333, 0.5, 0.1634], ["Si", 0.5, 0.8333, 0.1634], ["Si", 0.5, 0.3333, 0.1634], ["Si", 0.6667, 0.6667, 0.1634], ["Si", 0.8333, 0.0, 0.1634], ["Si", 0.6667, 0.1667, 0.1634], ["Si", 0.8333, 0.5, 0.1634], ["Si", 0.0, 0.8333, 0.1634], ["Si", 0.0, 0.3333, 0.1634], ["C", 1.0, 0.5, 0.1769], ["C", 0.1667, 0.8333, 0.1769], ["C", 0.0, 0.0, 0.1769], ["C", 0.1667, 0.3333, 0.1769], ["C", 0.3333, 0.6667, 0.1769], ["C", 0.3333, 0.1667, 0.1769], ["C", 0.5, 0.5, 0.1769], ["C", 0.6667, 0.8333, 0.1769], ["C", 0.5, 1.0, 0.1769], ["C", 0.6667, 0.3333, 0.1769], ["C", 0.8333, 0.6667, 0.1769], ["C", 0.8333, 0.1667, 0.1769], ["Si", 1.0, 0.5, 0.2179], ["Si", 0.1667, 0.8333, 0.2179], ["Si", 0.0, 0.0, 0.2179], ["Si", 0.1667, 0.3333, 0.2179], ["Si", 0.3333, 0.6667, 0.2179], ["Si", 0.3333, 0.1667, 0.2179], ["Si", 0.5, 0.5, 0.2179], ["Si", 0.6667, 0.8333, 0.2179], ["Si", 0.5, 1.0, 0.2179], ["Si", 0.6667, 0.3333, 0.2179], ["Si", 0.8333, 0.6667, 0.2179], ["Si", 0.8333, 0.1667, 0.2179], ["C", 0.1667, 0.6667, 0.2315], ["C", 0.3333, 0.0, 0.2315], ["C", 0.1667, 0.1667, 0.2315], ["C", 0.3333, 0.5, 0.2315], ["C", 0.5, 0.8333, 0.2315], ["C", 0.5, 0.3333, 0.2315], ["C", 0.6667, 0.6667, 0.2315], ["C", 0.8333, 0.0, 0.2315], ["C", 0.6667, 0.1667, 0.2315], ["C", 0.8333, 0.5, 0.2315], ["C", 0.0, 0.8333, 0.2315], ["C", 0.0, 0.3333, 0.2315], ["H", 0.1667, 0.6667, 0.2546], ["H", 0.3333, 0.0, 0.2546], ["H", 0.1667, 0.1667, 0.2546], ["H", 0.3333, 0.5, 0.2546], ["H", 0.5, 0.8333, 0.2546], ["H", 0.5, 0.3333, 0.2546], ["H", 0.6667, 0.6667, 0.2546], ["H", 0.8333, 0.0, 0.2546], ["H", 0.6667, 0.1667, 0.2546], ["H", 0.8333, 0.5, 0.2546], ["H", 0.0, 0.8333, 0.2546], ["H", 0.0, 0.3333, 0.2546], ["Si", 0.0797, 0.4345, 0.7503], ["Si", 0.6115, 0.6039, 0.8363], ["Si", 0.4683, 0.4519, 0.8939], ["O", 0.283, 0.1454, 0.9632], ["O", 0.5205, 0.5659, 0.8661], ["Si", 0.8889, 0.6999, 0.7627], ["Si", 0.0786, 0.1457, 0.8296], ["O", 0.6717, 0.225, 0.9164], ["Si", 0.1484, 0.1995, 0.7533], ["N", 0.2473, 0.0247, 0.8682], ["O", 0.5163, 0.7597, 0.6686], ["O", 0.0846, 0.0213, 0.7587], ["O", 0.4041, 0.2082, 0.8237], ["O", 0.7931, 0.8866, 0.7197], ["Si", 0.0937, 0.9031, 0.8499], ["O", 0.8277, 0.6846, 0.9663], ["O", 0.3703, 0.885, 0.6788], ["N", 0.7201, 0.8658, 0.6326], ["O", 0.1123, 0.1568, 0.7176], ["O", 0.0429, 0.346, 0.6833], ["O", 0.8303, 0.5335, 0.7724], ["Si", 0.8085, 0.9204, 0.8433], ["O", 0.2963, 0.0019, 0.7764], ["O", 0.3642, 0.6086, 0.7914], ["O", 0.5703, 0.2309, 0.8665], ["O", 0.8607, 0.164, 0.6248], ["O", 0.3601, 0.2307, 0.6262], ["O", 0.7004, 0.6647, 0.6767], ["O", 0.2024, 0.299, 0.8168], ["O", 0.3551, 0.8037, 0.7591], ["O", 0.3113, 0.2784, 0.7686], ["Si", 0.3602, 0.0297, 0.6856], ["Si", 0.1308, 0.6466, 0.6432], ["N", 0.9959, 0.4998, 0.6269], ["Si", 0.98, 0.4483, 0.6939], ["N", 0.0927, 0.0449, 0.9153], ["Si", 0.1349, 0.9551, 0.7866], ["Si", 0.0929, 0.2275, 0.6849], ["O", 0.0326, 0.7827, 0.7827], ["Si", 0.3634, 0.9016, 0.7862], ["O", 0.543, 0.7336, 0.7465], ["Si", 0.4044, 0.1828, 0.8589], ["O", 0.2786, 0.0098, 0.716], ["O", 0.1787, 0.3465, 0.6262], ["Al", 0.1556, 0.6539, 0.8311], ["N", 0.9021, 0.0769, 0.8174], ["Al", 0.8347, 0.7764, 0.6994], ["N", 0.3558, 0.2844, 0.8803], ["O", 0.945, 0.758, 0.729], ["O", 0.7352, 0.564, 0.8346], ["Al", 0.0975, 0.9581, 0.7189], ["O", 0.8153, 0.63, 0.6278], ["O", 0.3789, 0.4912, 0.9166], ["Al", 0.8334, 0.4877, 0.6414], ["Al", 0.2989, 0.489, 0.8198], ["Al", 0.8822, 0.579, 0.8532], ["N", 0.3331, 0.6488, 0.9609], ["Si", 0.623, 0.2016, 0.7887], ["O", 0.2591, 0.2999, 0.6766], ["Si", 0.8112, 0.8153, 0.9524], ["O", 0.6647, 0.3264, 0.9655], ["O", 0.5035, 0.9746, 0.63], ["N", 0.822, 0.1827, 0.9618], ["O", 0.0722, 0.5107, 0.7807], ["O", 0.0337, 0.9919, 0.6272], ["Al", 0.9021, 0.9475, 0.8939], ["Si", 0.6706, 0.2227, 0.664], ["Si", 0.1943, 0.1358, 0.8868], ["O", 0.9509, 0.0846, 0.6707], ["O", 0.4881, 0.5033, 0.9659], ["Si", 0.4217, 0.3147, 0.7972], ["O", 0.7117, 0.097, 0.6683], ["Si", 0.6745, 0.3395, 0.8933], ["O", 0.2542, 0.0405, 0.6623], ["O", 0.2018, 0.3566, 0.9637], ["O", 0.6709, 0.7744, 0.8281], ["Si", 0.6778, 0.1902, 0.9505], ["O", 0.831, 0.4546, 0.8805], ["N", 0.9614, 0.4398, 0.7286], ["O", 0.7733, 0.7526, 0.769], ["O", 0.7571, 0.0008, 0.7669], ["O", 0.0088, 0.8787, 0.6822], ["N", 0.5036, 0.5411, 0.6319], ["O", 0.0802, 0.1565, 0.865], ["O", 0.6839, 0.8332, 0.9664], ["Si", 0.611, 0.6967, 0.652], ["O", 0.0743, 0.608, 0.6773], ["Si", 0.9086, 0.4609, 0.7909], ["O", 0.0708, 0.7363, 0.8522], ["Si", 0.431, 0.8302, 0.6524], ["O", 0.5218, 0.1743, 0.681], ["N", 0.8008, 0.2683, 0.7889], ["Si", 0.3795, 0.6636, 0.7593], ["O", 0.6061, 0.4388, 0.9049], ["O", 0.2232, 0.5511, 0.8437], ["N", 0.1259, 0.8004, 0.6316], ["O", 0.7779, 0.9793, 0.8729], ["O", 0.5594, 0.3043, 0.7813], ["Al", 0.3345, 0.3637, 0.6431], ["Si", 0.8745, 0.144, 0.7852], ["O", 0.5332, 0.0325, 0.7928], ["Si", 0.3483, 0.5081, 0.9507], ["N", 0.0332, 0.2555, 0.7644], ["Si", 0.811, 0.0427, 0.6498], ["O", 0.2815, 0.8142, 0.8142], ["O", 0.2531, 0.5247, 0.7407], ["O", 0.8075, 0.814, 0.9188], ["O", 0.147, 0.8698, 0.9618], ["N", 0.9249, 0.866, 0.8593], ["O", 0.9543, 0.5208, 0.8237], ["N", 0.3024, 0.6876, 0.6319], ["N", 0.1159, 0.009, 0.8186], ["O", 0.8103, 0.386, 0.6757], ["Si", 0.1385, 0.0115, 0.9483], ["O", 0.6784, 0.3103, 0.6311], ["Si", 0.7144, 0.8469, 0.7508], ["Si", 0.0985, 0.9233, 0.6502], ["O", 0.5252, 0.0435, 0.963], ["O", 0.9759, 0.9725, 0.9657], ["O", 0.4791, 0.478, 0.8129]]}, "structure_after_r2scan": {"lattice_angstrom": [[9.228, 5.328, 0.0], [-9.228, 5.328, 0.0], [0.0, 0.0, 46.23]], "sites_fractional": [["Si", 0.0005, 0.4959, 0.5906], ["Si", 0.1607, 0.8272, 0.5939], ["Si", 0.0096, 0.9985, 0.5919], ["Si", 0.1682, 0.3341, 0.5919], ["Si", 0.3291, 0.6653, 0.5943], ["Si", 0.3393, 0.1782, 0.5933], ["Si", 0.5057, 0.5118, 0.5946], ["Si", 0.6816, 0.8411, 0.5945], ["Si", 0.4994, 0.9915, 0.5941], ["Si", 0.6641, 0.3233, 0.5917], ["Si", 0.8311, 0.659, 0.5928], ["Si", 0.8421, 0.1661, 0.5903], ["C", 0.1669, 0.6665, 0.5785], ["C", 0.3339, 0.0005, 0.5823], ["C", 0.1697, 0.167, 0.5784], ["C", 0.3357, 0.5025, 0.5794], ["C", 0.5037, 0.8295, 0.5809], ["C", 0.5078, 0.3404, 0.5795], ["C", 0.6718, 0.6713, 0.5799], ["C", 0.842, 0.0005, 0.5785], ["C", 0.6664, 0.1592, 0.58], ["C", 0.8301, 0.4923, 0.5787], ["C", 0.998, 0.8274, 0.579], ["C", 0.0026, 0.3328, 0.5775], ["Si", 0.167, 0.6669, 0.5382], ["Si", 0.3329, 0.9998, 0.5395], ["Si", 0.167, 0.1667, 0.5382], ["Si", 0.334, 0.5011, 0.5387], ["Si", 0.5005, 0.8317, 0.5391], ["Si", 0.5018, 0.3354, 0.5386], ["Si", 0.6671, 0.6676, 0.5388], ["Si", 0.8349, 0.9994, 0.538], ["Si", 0.6659, 0.1651, 0.5383], ["Si", 0.8319, 0.4984, 0.538], ["Si", 0.9994, 0.832, 0.5383], ["Si", 0.0009, 0.3333, 0.5375], ["C", 0.1667, 0.5, 0.5248], ["C", 0.3333, 0.8333, 0.5248], ["C", 0.1667, 1.0, 0.5248], ["C", 0.3333, 0.3333, 0.5248], ["C", 0.5, 0.6667, 0.5248], ["C", 0.5, 0.1667, 0.5248], ["C", 0.6667, 0.5, 0.5248], ["C", 0.8333, 0.8333, 0.5248], ["C", 0.6667, 1.0, 0.5248], ["C", 0.8333, 0.3333, 0.5248], ["C", 0.0, 0.6667, 0.5248], ["C", 0.0, 0.1667, 0.5248], ["Si", 0.1667, 0.5, 0.4839], ["Si", 0.3333, 0.8333, 0.4839], ["Si", 0.1667, 1.0, 0.4839], ["Si", 0.3333, 0.3333, 0.4839], ["Si", 0.5, 0.6667, 0.4839], ["Si", 0.5, 0.1667, 0.4839], ["Si", 0.6667, 0.5, 0.4839], ["Si", 0.8333, 0.8333, 0.4839], ["Si", 0.6667, 1.0, 0.4839], ["Si", 0.8333, 0.3333, 0.4839], ["Si", 0.0, 0.6667, 0.4839], ["Si", 0.0, 0.1667, 0.4839], ["C", 0.1667, 0.6667, 0.4702], ["C", 0.3333, 0.0, 0.4702], ["C", 0.1667, 0.1667, 0.4702], ["C", 0.3333, 0.5, 0.4702], ["C", 0.5, 0.8333, 0.4702], ["C", 0.5, 0.3333, 0.4702], ["C", 0.6667, 0.6667, 0.4702], ["C", 0.8333, 0.0, 0.4702], ["C", 0.6667, 0.1667, 0.4702], ["C", 0.8333, 0.5, 0.4702], ["C", 0.0, 0.8333, 0.4702], ["C", 0.0, 0.3333, 0.4702], ["Si", 0.1667, 0.6667, 0.4294], ["Si", 0.3333, 0.0, 0.4294], ["Si", 0.1667, 0.1667, 0.4294], ["Si", 0.3333, 0.5, 0.4294], ["Si", 0.5, 0.8333, 0.4294], ["Si", 0.5, 0.3333, 0.4294], ["Si", 0.6667, 0.6667, 0.4294], ["Si", 0.8333, 0.0, 0.4294], ["Si", 0.6667, 0.1667, 0.4294], ["Si", 0.8333, 0.5, 0.4294], ["Si", 0.0, 0.8333, 0.4294], ["Si", 0.0, 0.3333, 0.4294], ["C", 1.0, 0.5, 0.4159], ["C", 0.1667, 0.8333, 0.4159], ["C", 0.0, 0.0, 0.4159], ["C", 0.1667, 0.3333, 0.4159], ["C", 0.3333, 0.6667, 0.4159], ["C", 0.3333, 0.1667, 0.4159], ["C", 0.5, 0.5, 0.4159], ["C", 0.6667, 0.8333, 0.4159], ["C", 0.5, 1.0, 0.4159], ["C", 0.6667, 0.3333, 0.4159], ["C", 0.8333, 0.6667, 0.4159], ["C", 0.8333, 0.1667, 0.4159], ["Si", 1.0, 0.5, 0.3749], ["Si", 0.1667, 0.8333, 0.3749], ["Si", 0.0, 0.0, 0.3749], ["Si", 0.1667, 0.3333, 0.3749], ["Si", 0.3333, 0.6667, 0.3749], ["Si", 0.3333, 0.1667, 0.3749], ["Si", 0.5, 0.5, 0.3749], ["Si", 0.6667, 0.8333, 0.3749], ["Si", 0.5, 1.0, 0.3749], ["Si", 0.6667, 0.3333, 0.3749], ["Si", 0.8333, 0.6667, 0.3749], ["Si", 0.8333, 0.1667, 0.3749], ["C", 0.1667, 0.6667, 0.3613], ["C", 0.3333, 0.0, 0.3613], ["C", 0.1667, 0.1667, 0.3613], ["C", 0.3333, 0.5, 0.3613], ["C", 0.5, 0.8333, 0.3613], ["C", 0.5, 0.3333, 0.3613], ["C", 0.6667, 0.6667, 0.3613], ["C", 0.8333, 0.0, 0.3613], ["C", 0.6667, 0.1667, 0.3613], ["C", 0.8333, 0.5, 0.3613], ["C", 0.0, 0.8333, 0.3613], ["C", 0.0, 0.3333, 0.3613], ["H", 0.1667, 0.6667, 0.3381], ["H", 0.3333, 0.0, 0.3381], ["H", 0.1667, 0.1667, 0.3381], ["H", 0.3333, 0.5, 0.3381], ["H", 0.5, 0.8333, 0.3381], ["H", 0.5, 0.3333, 0.3381], ["H", 0.6667, 0.6667, 0.3381], ["H", 0.8333, 0.0, 0.3381], ["H", 0.6667, 0.1667, 0.3381], ["H", 0.8333, 0.5, 0.3381], ["H", 0.0, 0.8333, 0.3381], ["H", 0.0, 0.3333, 0.3381], ["Si", 0.9995, 0.5009, 0.0053], ["Si", 0.1623, 0.8409, 0.9976], ["Si", 0.9916, 0.9989, 0.003], ["Si", 0.1724, 0.3402, 0.9988], ["Si", 0.3335, 0.6661, 0.9963], ["Si", 0.3251, 0.165, 0.9985], ["Si", 0.4968, 0.5019, 0.0009], ["Si", 0.6635, 0.8347, 0.0014], ["Si", 0.5033, 0.0078, 0.9982], ["Si", 0.6619, 0.3307, 0.0004], ["Si", 0.8297, 0.6691, 0.0017], ["Si", 0.8292, 0.1703, 0.9976], ["C", 0.1656, 0.6728, 0.0107], ["C", 0.3315, 0.0014, 0.0119], ["C", 0.1616, 0.1675, 0.0131], ["C", 0.3323, 0.5027, 0.0148], ["C", 0.4969, 0.8366, 0.012], ["C", 0.4947, 0.3319, 0.0125], ["C", 0.6638, 0.6669, 0.0149], ["C", 0.8297, 0.0034, 0.0141], ["C", 0.6654, 0.1691, 0.0149], ["C", 0.8312, 0.5011, 0.013], ["C", 0.9979, 0.8344, 0.0146], ["C", 0.0018, 0.3349, 0.0126], ["Si", 0.1674, 0.6684, 0.0539], ["Si", 0.3333, 0.0004, 0.0534], ["Si", 0.1663, 0.1674, 0.0542], ["Si", 0.3334, 0.5007, 0.0544], ["Si", 0.4994, 0.8338, 0.0534], ["Si", 0.4979, 0.3316, 0.0539], ["Si", 0.6656, 0.6667, 0.0549], ["Si", 0.8323, 0.001, 0.0546], ["Si", 0.6659, 0.1661, 0.0544], ["Si", 0.8326, 0.4997, 0.055], ["Si", 0.0001, 0.8336, 0.0549], ["Si", 0.0006, 0.3331, 0.0544], ["C", 0.1667, 0.5, 0.068], ["C", 0.3333, 0.8333, 0.068], ["C", 0.1667, 1.0, 0.068], ["C", 0.3333, 0.3333, 0.068], ["C", 0.5, 0.6667, 0.068], ["C", 0.5, 0.1667, 0.068], ["C", 0.6667, 0.5, 0.068], ["C", 0.8333, 0.8333, 0.068], ["C", 0.6667, 1.0, 0.068], ["C", 0.8333, 0.3333, 0.068], ["C", 0.0, 0.6667, 0.068], ["C", 0.0, 0.1667, 0.068], ["Si", 0.1667, 0.5, 0.1089], ["Si", 0.3333, 0.8333, 0.1089], ["Si", 0.1667, 1.0, 0.1089], ["Si", 0.3333, 0.3333, 0.1089], ["Si", 0.5, 0.6667, 0.1089], ["Si", 0.5, 0.1667, 0.1089], ["Si", 0.6667, 0.5, 0.1089], ["Si", 0.8333, 0.8333, 0.1089], ["Si", 0.6667, 1.0, 0.1089], ["Si", 0.8333, 0.3333, 0.1089], ["Si", 0.0, 0.6667, 0.1089], ["Si", 0.0, 0.1667, 0.1089], ["C", 0.1667, 0.6667, 0.1226], ["C", 0.3333, 0.0, 0.1226], ["C", 0.1667, 0.1667, 0.1226], ["C", 0.3333, 0.5, 0.1226], ["C", 0.5, 0.8333, 0.1226], ["C", 0.5, 0.3333, 0.1226], ["C", 0.6667, 0.6667, 0.1226], ["C", 0.8333, 0.0, 0.1226], ["C", 0.6667, 0.1667, 0.1226], ["C", 0.8333, 0.5, 0.1226], ["C", 0.0, 0.8333, 0.1226], ["C", 0.0, 0.3333, 0.1226], ["Si", 0.1667, 0.6667, 0.1634], ["Si", 0.3333, 0.0, 0.1634], ["Si", 0.1667, 0.1667, 0.1634], ["Si", 0.3333, 0.5, 0.1634], ["Si", 0.5, 0.8333, 0.1634], ["Si", 0.5, 0.3333, 0.1634], ["Si", 0.6667, 0.6667, 0.1634], ["Si", 0.8333, 0.0, 0.1634], ["Si", 0.6667, 0.1667, 0.1634], ["Si", 0.8333, 0.5, 0.1634], ["Si", 0.0, 0.8333, 0.1634], ["Si", 0.0, 0.3333, 0.1634], ["C", 1.0, 0.5, 0.1769], ["C", 0.1667, 0.8333, 0.1769], ["C", 0.0, 0.0, 0.1769], ["C", 0.1667, 0.3333, 0.1769], ["C", 0.3333, 0.6667, 0.1769], ["C", 0.3333, 0.1667, 0.1769], ["C", 0.5, 0.5, 0.1769], ["C", 0.6667, 0.8333, 0.1769], ["C", 0.5, 1.0, 0.1769], ["C", 0.6667, 0.3333, 0.1769], ["C", 0.8333, 0.6667, 0.1769], ["C", 0.8333, 0.1667, 0.1769], ["Si", 1.0, 0.5, 0.2179], ["Si", 0.1667, 0.8333, 0.2179], ["Si", 0.0, 0.0, 0.2179], ["Si", 0.1667, 0.3333, 0.2179], ["Si", 0.3333, 0.6667, 0.2179], ["Si", 0.3333, 0.1667, 0.2179], ["Si", 0.5, 0.5, 0.2179], ["Si", 0.6667, 0.8333, 0.2179], ["Si", 0.5, 1.0, 0.2179], ["Si", 0.6667, 0.3333, 0.2179], ["Si", 0.8333, 0.6667, 0.2179], ["Si", 0.8333, 0.1667, 0.2179], ["C", 0.1667, 0.6667, 0.2315], ["C", 0.3333, 0.0, 0.2315], ["C", 0.1667, 0.1667, 0.2315], ["C", 0.3333, 0.5, 0.2315], ["C", 0.5, 0.8333, 0.2315], ["C", 0.5, 0.3333, 0.2315], ["C", 0.6667, 0.6667, 0.2315], ["C", 0.8333, 0.0, 0.2315], ["C", 0.6667, 0.1667, 0.2315], ["C", 0.8333, 0.5, 0.2315], ["C", 0.0, 0.8333, 0.2315], ["C", 0.0, 0.3333, 0.2315], ["H", 0.1667, 0.6667, 0.2546], ["H", 0.3333, 0.0, 0.2546], ["H", 0.1667, 0.1667, 0.2546], ["H", 0.3333, 0.5, 0.2546], ["H", 0.5, 0.8333, 0.2546], ["H", 0.5, 0.3333, 0.2546], ["H", 0.6667, 0.6667, 0.2546], ["H", 0.8333, 0.0, 0.2546], ["H", 0.6667, 0.1667, 0.2546], ["H", 0.8333, 0.5, 0.2546], ["H", 0.0, 0.8333, 0.2546], ["H", 0.0, 0.3333, 0.2546], ["Si", 0.0766, 0.4248, 0.75], ["Si", 0.6091, 0.5945, 0.8361], ["Si", 0.4652, 0.4454, 0.8942], ["O", 0.2823, 0.1426, 0.9632], ["O", 0.5219, 0.5589, 0.8663], ["Si", 0.887, 0.6905, 0.7626], ["Si", 0.0748, 0.1366, 0.8296], ["O", 0.6707, 0.2194, 0.9165], ["Si", 0.1455, 0.1908, 0.7531], ["N", 0.245, 0.018, 0.8682], ["O", 0.5162, 0.7581, 0.6687], ["O", 0.083, 0.0131, 0.7585], ["O", 0.4007, 0.1995, 0.8237], ["O", 0.7935, 0.88, 0.7199], ["Si", 0.0912, 0.8951, 0.85], ["O", 0.8273, 0.6836, 0.9664], ["O", 0.3691, 0.8822, 0.6784], ["N", 0.7197, 0.8625, 0.6327], ["O", 0.1122, 0.1511, 0.7174], ["O", 0.041, 0.3401, 0.6833], ["O", 0.8292, 0.5244, 0.7725], ["Si", 0.8043, 0.9098, 0.843], ["O", 0.2931, 0.9914, 0.7763], ["O", 0.3638, 0.5989, 0.7911], ["O", 0.5676, 0.2258, 0.8666], ["O", 0.8608, 0.1613, 0.625], ["O", 0.3592, 0.2284, 0.6264], ["O", 0.6966, 0.6597, 0.6769], ["O", 0.1963, 0.2903, 0.817], ["O", 0.3521, 0.7933, 0.7591], ["O", 0.3076, 0.2691, 0.7689], ["Si", 0.3598, 0.0266, 0.6856], ["Si", 0.1309, 0.6446, 0.6433], ["N", 0.9956, 0.4984, 0.6271], ["Si", 0.9802, 0.4441, 0.6937], ["N", 0.0916, 0.0382, 0.9153], ["Si", 0.1322, 0.9467, 0.7866], ["Si", 0.0922, 0.2226, 0.6848], ["O", 0.0297, 0.7745, 0.7826], ["Si", 0.3605, 0.8916, 0.7861], ["O", 0.5408, 0.7241, 0.7462], ["Si", 0.4017, 0.1762, 0.859], ["O", 0.2791, 0.0045, 0.7162], ["O", 0.1776, 0.3434, 0.6263], ["Al", 0.1553, 0.6473, 0.8321], ["N", 0.8987, 0.0664, 0.8173], ["Al", 0.8338, 0.7699, 0.6992], ["N", 0.3525, 0.2787, 0.8801], ["O", 0.9436, 0.7494, 0.7288], ["O", 0.7326, 0.5543, 0.8339], ["Al", 0.0971, 0.9502, 0.7188], ["O", 0.8135, 0.6265, 0.6279], ["O", 0.3774, 0.4874, 0.9166], ["Al", 0.8324, 0.4851, 0.6414], ["Al", 0.2949, 0.4794, 0.8195], ["Al", 0.8799, 0.5729, 0.853], ["N", 0.3301, 0.6461, 0.9609], ["Si", 0.6211, 0.1923, 0.7886], ["O", 0.2592, 0.2989, 0.6768], ["Si", 0.8118, 0.8142, 0.9524], ["O", 0.6651, 0.324, 0.9655], ["O", 0.5048, 0.9728, 0.63], ["N", 0.8219, 0.1806, 0.9621], ["O", 0.0698, 0.4992, 0.7807], ["O", 0.035, 0.9909, 0.6273], ["Al", 0.9, 0.9417, 0.8935], ["Si", 0.6704, 0.2194, 0.6638], ["Si", 0.1923, 0.129, 0.8869], ["O", 0.9492, 0.079, 0.6709], ["O", 0.4873, 0.5027, 0.9659], ["Si", 0.4198, 0.3056, 0.7972], ["O", 0.7124, 0.0946, 0.6686], ["Si", 0.6721, 0.3335, 0.8936], ["O", 0.2527, 0.0396, 0.6629], ["O", 0.2019, 0.3543, 0.9638], ["O", 0.6673, 0.7644, 0.8277], ["Si", 0.6778, 0.187, 0.9508], ["O", 0.8275, 0.4498, 0.8806], ["N", 0.9601, 0.4341, 0.7284], ["O", 0.7704, 0.7422, 0.7687], ["O", 0.7526, 0.9896, 0.7671], ["O", 0.0082, 0.8724, 0.6821], ["N", 0.5015, 0.5388, 0.6319], ["O", 0.0752, 0.1453, 0.8652], ["O", 0.6857, 0.8334, 0.9664], ["Si", 0.6096, 0.6935, 0.652], ["O", 0.0754, 0.6044, 0.6775], ["Si", 0.9077, 0.4522, 0.7911], ["O", 0.0695, 0.7289, 0.8526], ["Si", 0.4307, 0.8277, 0.6521], ["O", 0.5224, 0.171, 0.6813], ["N", 0.7989, 0.2591, 0.7893], ["Si", 0.3773, 0.6536, 0.759], ["O", 0.6007, 0.4294, 0.9056], ["O", 0.2236, 0.544, 0.8438], ["N", 0.1262, 0.7988, 0.6318], ["O", 0.7735, 0.9693, 0.8725], ["O", 0.557, 0.2949, 0.7814], ["Al", 0.3333, 0.3611, 0.6431], ["Si", 0.8714, 0.1334, 0.7851], ["O", 0.5301, 0.0232, 0.7926], ["Si", 0.3468, 0.5067, 0.9507], ["N", 0.0287, 0.2449, 0.764], ["Si", 0.81, 0.0391, 0.6497], ["O", 0.2791, 0.8049, 0.8142], ["O", 0.2508, 0.5134, 0.7408], ["O", 0.8075, 0.8108, 0.9188], ["O", 0.1471, 0.8673, 0.9621], ["N", 0.9211, 0.8558, 0.8591], ["O", 0.9536, 0.5139, 0.8238], ["N", 0.3021, 0.6862, 0.6318], ["N", 0.113, 0.0003, 0.8186], ["O", 0.81, 0.3829, 0.6758], ["Si", 0.1388, 0.0078, 0.9486], ["O", 0.6774, 0.3072, 0.6312], ["Si", 0.7121, 0.8374, 0.7506], ["Si", 0.0986, 0.921, 0.6502], ["O", 0.5243, 0.042, 0.9633], ["O", 0.976, 0.9705, 0.9656], ["O", 0.4755, 0.4677, 0.8131]]}, "definitions": "The barrier for holes is the channel's valence edge less the insulator's, and that for electrons is the insulator's conduction edge less the channel's. By our own rule, the glass's valence edge passes over one filled level for every 20 anions, which in oxides usually puts it 0.2 to 0.7 eV under the highest, and with nitrogen can put it further. Its conduction edge passes over up to as many empty levels that are spread over fewer than ten atoms.", "run_times": ["r²SCAN and HSE06 on the channel's crystal (8 atoms): 8 s on 16 vCPUs (Intel Xeon).", "melt, quench and vibrations of the glass with PET-MAD, 6 runs (120 atoms): 2,501 to 3,074 s each on 4 vCPUs (AMD EPYC).", "r²SCAN relaxation of the glass in the DFT code, 6 runs (120 atoms): 108 to 483 s each on 16 vCPUs (AMD EPYC, Intel Xeon).", "levels of the glass in the DFT code, once with HSE06 and twice with dielectric-dependent PBE0, 6 runs (120 atoms): 172 to 740 s each on 16 vCPUs (AMD EPYC, Intel Xeon).", "melt and quench of the insulator on the channel with PET-MAD, 10 runs (288 atoms): 874 to 2,252 s each on 16 vCPUs (AMD EPYC, Intel Xeon).", "r²SCAN relaxation of the stack in the DFT code, 10 runs (384 atoms): 168 to 975 s each on 16 vCPUs (AMD EPYC, Intel Xeon)."]}